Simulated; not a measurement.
{"formula": "NbNiIrGa", "space_group": "I-4m2", "property": "magnetic ground state among collinear orders", "method": {"name": "r²SCAN", "program": "dft", "known_error": "On metals of V to Ni other than oxides and halides in our tests, it told rightly whether a magnet has a net moment or is an antiferromagnet in 82 of 96, made strong magnets' net moments 14% too large on average, and gave moments to 13 of 22 that have no magnetic order. Its competing phases and elements may have used any of our builds. Put on one zero, their energies agreed within 0.13 meV per atom in nine of ten, but about one magnetic run in fifty ended in another state."}, "notes": ["The moments are spins alone, and a site's is that within a sphere whose radius is about 0.4 of its atom's shortest bond.", "The values with spin–orbit coupling rest on a further run, with no atom moved and the spins started along c. All the others leave it out.", "The polarisation is averaged over about 0.1 eV.", "Moments that are too large can reverse the polarisation's sign, as they do in iron.", "In our tests r²SCAN made most magnetic metals' net moments too large, a few by over half. A weak moment can be several times too large, and even a large one may not be real."], "caution": "Some of these results are doubtful; see the notes after them.", "values": {"magnetic_order": "ferromagnetic", "kind_of_order_is_decided_in_this_method": true, "net_moment_μB_per_formula_unit": 0.99, "magnetisation_T": 0.2, "site_moments_μB": {"Nb": 0.17, "Ni": 0.64, "Ir": 0.14}, "spin_polarisation_at_fermi_level_percent": 38, "with_spin_orbit": {"sizes_of_spin_moments_μB": {"Nb": 0.17, "Ni": 0.64}, "net_spin_moment_μB_per_formula_unit": 0.98}, "without_it_on_the_same_k_points": {"sizes_of_spin_moments_μB": {"Nb": 0.17, "Ni": 0.64}, "net_spin_moment_μB_per_formula_unit": 0.99}, "list_of_orders": [{"order": "parallel spins", "energy_meV_per_magnetic_atom": 0}, {"order": "spins opposed in none of the Ni–Ni pairs at 4.00 Å, half at 4.54 Å and all at 7.11 Å", "energy_meV_per_magnetic_atom": 26}, {"order": "spins opposed in all of the Ni–Ni pairs at 4.00 Å, half at 4.54 Å and none at 7.11 Å", "energy_meV_per_magnetic_atom": 31}, {"order": "spins opposed in all of the Ni–Ni pairs at 4.00 Å, half at 4.54 Å and all at 7.11 Å", "energy_meV_per_magnetic_atom": 36}]}, "structure": {"cell": {"a": 4.005, "c": 7.106}, "sites": [["Nb", "2a", 0, 0, 0], ["Ni", "2c", 0, 0.5, 0.25], ["Ir", "2d", 0, 0.5, 0.75], ["Ga", "2b", 0, 0, 0.5]], "relaxed_in": "r²SCAN", "starting_structure": "a calculated one from the Alexandria database"}, "ground_state": {"method": "r²SCAN", "program": "dft", "energy_above_hull_meV_per_atom": 40}, "notes_on_the_results": {"notes": ["By their coarse meshes of k-points, the list's energies can be several meV off.", "This is the lowest state found from eight collinear starts. The list's distances and energies, per Ni, are from rougher runs with fewer k-points, on the structure relaxed from parallel spins. With the two compared states relaxed and with the full k-points, the best other state of short period (spins opposed in all of the pairs at 4.00 Å, half at 4.54 Å and none at 7.11 Å) lies 31 meV per Ni higher. An order that turns over less often, as with two layers up and two down, or unevenly, as with one spin in four, lies closer to parallel spins, at +26 meV per Ni in the rougher runs, but isn't counted as the best other state. The list leaves out further states, from +48 up."]}}